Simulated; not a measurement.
{"formula": "C14H10F4N2O4", "space_group": "P-1", "property": "relaxed structure and formation energy", "method": {"name": "r²SCAN+rVV10", "program": "dft", "known_error": "On molecular and organic crystals with hydrogen in our tests, none with a Hubbard U, it put 14 formation energies 0.1 eV per atom below their measured enthalpies, and made volumes 5% too small, on average. Its competing phases and elements may have used any of our builds. Put on one zero, their energies agreed within 0.13 meV per atom in nine of ten, but about one magnetic run in fifty ended in another state."}, "notes": ["The hull is built from a list of measured and predicted phases of these elements, in the same method. Most of those were relaxed by a learned potential and then loosely by DFT, which in a few left the potential's cell as it was.", "The formation energy leaves out zero-point energy, which matters with so much hydrogen.", "The cohesive energy is relative to free atoms, and not to free molecules.", "An organic compound can lie far above the hull and still keep, since its bonds change only over high barriers.", "The groups are judged by their atoms' distances, and leave out bonds to metals.", "A label such as C1 counts that element's sites, in the structure's order.", "The formation energy is relative to graphite, H₂ molecules, O₂ molecules, N₂ molecules and F₂ molecules.", "Our list of phases has no other structure of this formula, so none was compared.", "In a crystal of molecules, the gap in r²SCAN+rVV10 was typically 35 to 45% narrower than by G₀W₀ in our tests."], "structure": {"cell": {"a": 7.542, "b": 8.881, "c": 11.488, "alpha": 93.74, "beta": 106.55, "gamma": 117.23}, "sites": [["C", "2i", 0.085, 0.2714, 0.0147], ["C", "2i", 0.1006, 0.2003, 0.1182], ["C", "2i", 0.206, 0.9279, 0.5869], ["C", "2i", 0.2025, 0.374, 0.8388], ["C", "2i", 0.2098, 0.2817, 0.9428], ["C", "2i", 0.2267, 0.66, 0.6233], ["C", "2i", 0.2371, 0.7806, 0.5494], ["C", "2i", 0.2411, 0.1369, 0.1553], ["C", "2i", 0.2614, 0.072, 0.2729], ["C", "2i", 0.2763, 0.5047, 0.4817], ["C", "2i", 0.2919, 0.6249, 0.4077], ["C", "2i", 0.3295, 0.6047, 0.2888], ["C", "2i", 0.3471, 0.215, 0.9779], ["C", "2i", 0.3624, 0.1439, 0.0821], ["H", "2i", 0.036, 0.8827, 0.5651], ["H", "2i", 0.2201, 0.3832, 0.6777], ["H", "2i", 0.2012, 0.6724, 0.7108], ["H", "2i", 0.2664, 1.0293, 0.5372], ["H", "2i", 0.1851, 0.5679, 0.2091], ["H", "2i", 0.2739, 0.8793, 0.3425], ["H", "2i", 0.2877, 0.3917, 0.4528], ["H", "2i", 0.2827, 0.9806, 0.6875], ["H", "2i", 0.4557, 0.7261, 0.2824], ["H", "2i", 0.3742, 0.5048, 0.282], ["O", "2i", 0.1916, 0.5062, 0.8506], ["O", "2i", 0.2115, 0.3015, 0.7384], ["O", "2i", 0.2694, 0.9278, 0.2621], ["O", "2i", 0.2683, 0.1505, 0.3665], ["N", "2i", 0.2441, 0.523, 0.5888], ["N", "2i", 0.2703, 0.7612, 0.4425], ["F", "2i", 0.0271, 0.8097, 0.8189], ["F", "2i", 0.0564, 0.6755, 0.016], ["F", "2i", 0.4725, 0.223, 0.9147], ["F", "2i", 0.5017, 0.0876, 0.1129]], "relaxed_in": "r²SCAN+rVV10", "before_relaxation": {"source": "a measured one from the Crystallography Open Database", "space_group": "P-1", "cell": {"a": 7.825, "b": 9.042, "c": 11.634, "alpha": 92.81, "beta": 105.23, "gamma": 115.27}, "sites": [["C", "2i", 0.0883, 0.2679, 0.0126], ["C", "2i", 0.1022, 0.1978, 0.115], ["C", "2i", 0.2056, 0.9224, 0.5817], ["C", "2i", 0.2073, 0.3743, 0.8402], ["C", "2i", 0.2111, 0.2789, 0.9437], ["C", "2i", 0.2224, 0.6563, 0.6192], ["C", "2i", 0.2323, 0.7755, 0.5458], ["C", "2i", 0.2388, 0.1382, 0.1535], ["C", "2i", 0.2596, 0.0746, 0.2714], ["C", "2i", 0.2743, 0.507, 0.4824], ["C", "2i", 0.2892, 0.6244, 0.4079], ["C", "2i", 0.328, 0.6057, 0.2905], ["C", "2i", 0.3443, 0.2162, 0.9796], ["C", "2i", 0.358, 0.1459, 0.0829], ["H", "2i", 0.0756, 0.8856, 0.5901], ["H", "2i", 0.2008, 0.3563, 0.6887], ["H", "2i", 0.2022, 0.6713, 0.6933], ["H", "2i", 0.2191, 0.9904, 0.5205], ["H", "2i", 0.2241, 0.5036, 0.239], ["H", "2i", 0.2695, 0.9, 0.3255], ["H", "2i", 0.2884, 0.4145, 0.4581], ["H", "2i", 0.3049, 0.9861, 0.6575], ["H", "2i", 0.3312, 0.6976, 0.2515], ["H", "2i", 0.4537, 0.604, 0.3054], ["O", "2i", 0.2034, 0.504, 0.852], ["O", "2i", 0.2069, 0.3008, 0.7419], ["O", "2i", 0.2551, 0.9292, 0.2594], ["O", "2i", 0.2775, 0.1542, 0.3629], ["N", "2i", 0.2407, 0.5227, 0.5868], ["N", "2i", 0.2668, 0.758, 0.4407], ["F", "2i", 0.0236, 0.8129, 0.8227], ["F", "2i", 0.0481, 0.6784, 0.0187], ["F", "2i", 0.4682, 0.2249, 0.9174], ["F", "2i", 0.496, 0.0933, 0.116]]}}, "values": {"formation_energy_eV_per_atom": -0.498, "energy_above_hull_meV_per_atom": 303, "cohesive_energy_eV_per_atom": 5.08, "band_gap_eV": 3.05, "gap_is_direct": false, "least_direct_gap_eV": 3.11, "density_g_per_cm3": 1.8, "volume_Å3_per_atom": 9.39, "magnetic_order": "none", "covalent_groups_of_non_metals_per_formula_unit": {"C8H2F4O4": 1, "C6H8N2": 1}, "dimensions_of_bonding": 0, "is_polar": false, "nearest_neighbours_Å": {"H–O": 1.03, "C–H": 1.08, "C–O": 1.22, "C–F": 1.32, "C–N": 1.33, "C–C": 1.38}, "neighbours": {"C1, C2, C13 and C14": "1 F at 1.32 to 1.34 Å and 2 C at 1.38 to 1.40 Å", "C3 and C12": "3 H at 1.09 to 1.10 Å and 1 C at 1.49 Å", "C4 and C9": "2 O at 1.22 to 1.32 Å (125 to 126° apart) and 1 C at 1.49 to 1.50 Å", "C5 and C8": "3 C at 1.39 to 1.50 Å", "C6 and C10": "1 H at 1.08 to 1.09 Å, 1 N at 1.33 Å and 1 C at 1.39 to 1.40 Å (N–C–C 121 to 122°)", "C7 and C11": "1 N at 1.34 Å and 2 C at 1.39 to 1.49 Å", "H1, H3, H4, H5, H7, H8, H9 and H10": "1 C at 1.08 to 1.10 Å", "H2 and H6": "1 O at 1.03 to 1.04 Å, facing 1 N at 1.60 to 1.64 Å (O–H···N 165 to 176°)", "O1 and O4": "1 C at 1.22 Å", "O2 and O3": "1 H at 1.03 to 1.04 Å and 1 C at 1.31 to 1.32 Å", "N1 and N2": "2 C at 1.33 to 1.34 Å (118 to 119° apart)", "F1, F2, F3 and F4": "1 C at 1.32 to 1.34 Å"}, "lowest_mixture_of_other_formulas": [{"formula": "NH4HF2", "space_group": "Pmna", "share_of_atoms": 0.471, "formation_energy_eV_per_atom": -1.183, "structure_is_from": "the Materials Project"}, {"formula": "C", "share_of_atoms": 0.353}, {"formula": "CO2", "space_group": "Pa-3", "share_of_atoms": 0.176, "formation_energy_eV_per_atom": -1.384, "structure_is_from": "the Materials Project"}], "energy_above_that_mixture_meV_per_atom": 303}, "measured": ["The calculation began from the structure of COD 7215733 (Wang et al., CrystEngComm, 2014, doi:10.1039/c4ce00133h)."], "notes_on_the_results": {"notes": ["DFT reaches this structure both by itself and after a learned potential has taken the relaxation's first steps. No distortion of lower symmetry was looked for, except any that an order of spins or orbitals brings, so the crystal may be unstable against one.", "Its volume ends 10% smaller than in the measured structure from which it began. The calculation leaves out thermal and zero-point expansion.", "The strongest bonds, judged by their lengths, form separate C₈H₂O₄F₄ and C₆H₈N₂ groups, and the shortest contact between those is H–N at 1.60 Å. Between atoms other than H it is O–N at 2.62 Å.", "No moments survive from a start with parallel spins.", "The band gap is indirect, from the zone-boundary point k = (0.5, −0.5, 0) to Γ. The least direct gap lies at the zone-boundary point k = (−0.5, 0.5, 0.5). Here k is in the reciprocal axes of the conventional cell."]}, "run_times": {"relaxation_and_ground_state": ["The learned potential PET-MAD, first guess at the structure, which DFT may not use (68 atoms): 70 s on 4 vCPUs (AMD EPYC).", "r²SCAN+rVV10 single point, 2 runs (68 atoms, 18 k-points, spin-polarised): 21 to 29 s each on 16 vCPUs (Intel Xeon).", "r²SCAN+rVV10 relaxation, 4 runs (68 atoms): from 11 s (12 k-points, 2 steps) to 76 s (18 k-points, 14 steps) on 16 vCPUs (Intel Xeon), summing to 2.9 min.", "r²SCAN+rVV10 single point with band energies, 2 runs (68 atoms, 18 k-points): 18 s (bands at 37 k-points) and 82 s (bands at 95 k-points) on 16 vCPUs.", "Together these used 91 vCPU-minutes."]}}